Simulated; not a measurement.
{"material": "amorphous SiO₂/largely crystalline HfO₂ with an oxide layer of 75% C and 25% Al", "family": "dipole layers between amorphous silica and largely crystalline hafnia", "design": {"dopant": "C", "codopant": "Al", "share": 25}, "added_cations_1e14_per_cm2": {"Al": 1.81, "C": 5.44}, "method": "Learned potentials made this structure. NEP89 quenched the two films, and PET-MAD relaxed them, and then, with every mass set to 25 u, melted the middle of the stack at 5000 K, held it at 3200 K for 4.5 ps, cooled it to 1400 K in 9 ps and then to 100 K, and relaxed it. r²SCAN at 500 eV (PAW, Γ point, dipole correction) then relaxed it for up to 12 steps, towards 0.12 eV/Å. Atoms tagged 0 stayed where the potentials put them, and those tagged 2 moved as one body. The undoped stacks' and crystalline oxides' values were calculated beforehand in the DFT code, with the same PAW files. A threshold shift is the vacuum step of a blank, which is the same stack with a layer of HfO₂, less this stack's. In trials with C alone, no chain of bonds joined the silica to the hafnia in 12 of 16 cells. The shift of such a cell is that of two separate faces with the oxide between them, and not of a bonded gate stack. About half of the carbon was free CO₂.", "check_against_measurements": "This method missed its check: for six elements, differences between mean shifts were 0.32 V off, where 0.25 was allowed and predicting no change gives 0.44. That supports a large change's direction, and not its size. The other quantities are unchecked. Measured with Al alone, in other stacks: +40 mV for each 10¹⁴/cm² (Suarez-Segovia et al., IEEE Electron Device Letters), and +0.12 V for 0.56 nm of its oxide (Zheng et al., IEEE Transactions on Electron Devices, 2022). No measured shift was compared for C.", "limits": "There is no silicon channel, gate metal or fixed charge, and the layer was put at the interface by hand. The potentials have no explicit long-range electrostatics. PET-MAD's energies favour large dipoles more than r²SCAN's do, so it probably exaggerates differences between layers. The slab's free faces can set its gap. The melt's height is fixed by an assumed volume for each oxide, which the added thickness mostly repeats.", "note": "This is one small glass. Its step scatters from glass to glass by 0.6 to 1.2 V, depending on the layer, so only the mean of many is a prediction. A state's shares are as the DFT code divides it among the atoms, and another division would give other shares.", "zero_of_the_shifts": "The blank only adds HfO₂ to HfO₂, which should shift nothing, yet its vacuum step lies 0.26 ± 0.05 V from that of the stack with no layer, for an unknown cause. So the zero of these shifts is unsure by about that much, and those from the blank were mostly more negative than the measured ones.", "threshold_shift_of_all_cells_V": {"mean": -0.354, "standard_error": 0.119, "cells": 121, "mean_from_the_stack_with_no_layer": -0.088}, "r2SCAN": {"vacuum_step_hafnia_less_silica_eV": -0.71, "slab_gap_eV": 4.097, "highest_filled_state_shares": {"O": 0.95, "Si": 0.0, "Hf": 0.04, "C": 0.0, "Al": 0.0}, "lowest_empty_state_shares": {"O": 0.39, "Si": 0.01, "Hf": 0.56, "C": 0.03, "Al": 0.01}, "threshold_shift_V": -0.835, "largest_force_left_eV_per_angstrom": 1.289, "dopants": {"Al": {"effective_coordination_number": 3.91, "oxygen_bond_angstrom": 1.767, "share_of_its_oxygens_on_Si": 0.12, "share_of_its_oxygens_on_Hf": 0.38}, "C": {"effective_coordination_number": 2.63, "oxygen_bond_angstrom": 1.241, "share_of_its_oxygens_on_Si": 0.12, "share_of_its_oxygens_on_Hf": 0.38}}, "Si_O_Si_bridges": 45, "oxygens_on_one_Si": 6, "O_O_bonds": 0}, "structure_from_the_learned_potentials": {"cell_angstrom": [10.5, 10.5, 30.0], "elements": "O Si Si Si O O O Si O O O O O O O Si O O Si Si O O Si O O Si O O Si O Si O Si O Si O O O Si O O O O O Si Si O O O Si O O O O Si O O Si O O O O O Si O Si O Si Si Si O O O O O Hf O Hf O O Hf Hf Hf Hf Hf O O O Hf O O O O Hf O Hf O O O O O O O O O O O O O Hf O Hf Hf O Hf Hf O O O O Hf Hf O O O Hf O O Hf O Hf Hf Hf O O O Hf O O O O Hf O O C O Al C C Al O O O O O C O O O O C O O O O C O", "tags": "11101010011010101100010010001110100001111110111101101010100001010011101011112111111121212122222122121222122212212221111121112221112222112212212111111111111111111111111", "positions_angstrom": [[9.634, 8.764, 12.821], [6.419, 9.492, 10.474], [10.291, 9.905, 11.849], [6.634, 8.382, 7.54], [5.024, 3.034, 13.58], [3.826, 2.789, 8.855], [8.572, 3.433, 16.948], [9.465, 2.589, 8.308], [0.504, 2.255, 7.844], [7.792, 7.012, 13.399], [0.237, 9.014, 10.496], [0.215, 10.23, 7.801], [4.912, 9.034, 10.952], [9.564, 5.928, 6.12], [6.782, 0.554, 10.352], [0.152, 10.073, 6.166], [7.001, 2.374, 11.891], [5.376, 4.242, 11.272], [8.408, 1.641, 5.871], [4.251, 2.934, 7.315], [5.741, 6.997, 7.542], [8.232, 1.064, 15.698], [5.97, 5.375, 7.463], [7.142, 5.053, 6.399], [5.9, 6.677, 10.847], [5.689, 0.572, 6.133], [8.088, 7.968, 6.997], [10.138, 7.206, 8.431], [7.992, 1.486, 10.905], [3.38, 6.715, 11.674], [5.453, 5.308, 10.102], [8.391, 1.663, 7.506], [2.983, 2.57, 10.23], [6.766, 9.087, 8.982], [2.854, 0.858, 6.179], [1.548, 0.157, 5.507], [4.211, 0.313, 5.463], [1.752, 1.466, 9.92], [10.5, 7.419, 10.016], [6.364, 7.607, 15.648], [3.954, 5.626, 9.482], [7.427, 8.802, 11.52], [2.402, 4.056, 10.76], [4.683, 4.481, 7.016], [8.499, 7.799, 12.172], [4.788, 7.56, 11.685], [5.236, 7.784, 13.229], [8.92, 2.344, 9.848], [3.076, 2.492, 6.254], [5.753, 3.954, 14.714], [1.311, 6.453, 10.198], [6.43, 4.784, 8.899], [9.27, 6.927, 11.006], [9.149, 4.119, 7.911], [6.327, 6.985, 14.132], [2.651, 0.53, 7.789], [0.977, 0.087, 12.684], [9.586, 7.378, 6.897], [9.504, 0.503, 5.472], [8.792, 3.213, 5.472], [6.974, 1.133, 5.282], [4.104, 2.03, 11.333], [6.045, 9.573, 6.627], [5.399, 2.817, 12.008], [5.433, 1.809, 7.17], [8.686, 4.574, 6.417], [7.271, 3.34, 14.701], [8.424, 2.699, 15.55], [2.699, 5.684, 10.544], [1.196, 0.878, 8.423], [5.113, 4.059, 16.186], [10.424, 8.464, 6.0], [9.15, 6.21, 16.717], [1.4, 10.41, 17.667], [1.327, 2.569, 21.058], [8.006, 7.701, 17.188], [10.207, 1.275, 22.902], [2.805, 6.566, 19.688], [4.961, 7.885, 20.986], [3.437, 8.608, 18.88], [5.311, 4.74, 18.056], [10.243, 3.802, 20.62], [1.321, 1.338, 19.023], [6.763, 8.834, 20.488], [6.707, 5.054, 24.291], [4.544, 0.625, 18.04], [4.958, 9.006, 24.656], [4.868, 2.493, 21.102], [4.958, 7.638, 23.185], [2.209, 0.212, 20.347], [3.202, 3.804, 22.705], [6.706, 6.522, 22.896], [10.21, 3.803, 22.708], [10.206, 5.053, 24.294], [3.205, 1.274, 22.9], [9.941, 4.642, 17.572], [4.954, 3.757, 24.656], [1.459, 9.003, 24.657], [6.379, 8.701, 18.432], [10.206, 6.522, 22.901], [1.647, 5.036, 20.294], [1.459, 3.756, 24.668], [1.456, 0.946, 24.718], [8.456, 0.949, 24.716], [1.179, 7.28, 18.484], [8.453, 6.201, 24.715], [6.714, 3.802, 22.708], [4.958, 0.947, 24.71], [9.641, 5.47, 19.511], [4.957, 2.388, 23.184], [6.714, 9.051, 22.702], [3.18, 3.5, 20.526], [1.456, 7.638, 23.182], [1.456, 6.199, 24.715], [8.457, 7.64, 23.183], [3.709, 9.628, 20.721], [8.485, 2.75, 21.006], [2.84, 2.644, 18.805], [1.376, 6.288, 14.12], [1.55, 7.695, 20.98], [10.207, 10.3, 24.288], [10.145, 7.378, 20.064], [9.138, 8.309, 18.673], [4.56, 9.475, 15.815], [3.208, 6.523, 22.9], [6.709, 10.303, 24.287], [10.209, 9.052, 22.701], [5.489, 0.004, 20.527], [6.68, 1.954, 20.325], [8.373, 7.664, 21.06], [1.456, 2.39, 23.192], [8.459, 2.392, 23.189], [3.206, 10.299, 24.287], [8.462, 3.757, 24.666], [1.471, 2.188, 14.851], [2.646, 10.161, 14.906], [3.206, 5.052, 24.292], [6.71, 1.274, 22.897], [6.477, 6.301, 17.811], [4.958, 6.2, 24.718], [8.46, 9.006, 24.658], [4.933, 7.869, 17.299], [3.206, 9.051, 22.7], [3.823, 6.296, 17.778], [9.018, 0.002, 15.685], [9.985, 0.416, 19.634], [1.176, 0.464, 14.338], [3.318, 9.391, 15.648], [8.745, 0.5, 19.642], [1.891, 8.784, 17.864], [6.26, 3.246, 18.931], [0.311, 7.961, 15.314], [0.777, 3.9, 16.088], [2.765, 8.388, 16.311], [0.023, 3.043, 18.789], [0.84, 7.123, 14.714], [4.248, 5.085, 19.889], [9.863, 2.853, 14.696], [8.069, 10.499, 20.669], [5.663, 1.466, 16.204], [5.101, 1.052, 17.118], [8.014, 1.109, 18.789], [5.844, 5.457, 14.144], [9.141, 0.546, 11.589], [10.196, 0.12, 15.245], [0.57, 2.991, 15.236], [8.525, 9.432, 16.097]]}, "structure_after_r2SCAN": {"cell_angstrom": [10.5, 10.5, 30.0], "elements": "O Si Si Si O O O Si O O O O O O O Si O O Si Si O O Si O O Si O O Si O Si O Si O Si O O O Si O O O O O Si Si O O O Si O O O O Si O O Si O O O O O Si O Si O Si Si Si O O O O O Hf O Hf O O Hf Hf Hf Hf Hf O O O Hf O O O O Hf O Hf O O O O O O O O O O O O O Hf O Hf Hf O Hf Hf O O O O Hf Hf O O O Hf O O Hf O Hf Hf Hf O O O Hf O O O O Hf O O C O Al C C Al O O O O O C O O O O C O O O O C O", "tags": "11101010011010101100010010001110100001111110111101101010100001010011101011112111111121212122222122121222122212212221111121112221112222112212212111111111111111111111111", "positions_angstrom": [[9.738, 8.707, 12.801], [6.541, 9.318, 10.547], [10.422, 9.821, 11.82], [6.634, 8.382, 7.54], [5.287, 2.682, 13.526], [3.826, 2.789, 8.855], [9.069, 2.767, 16.722], [9.465, 2.589, 8.308], [0.504, 2.255, 7.844], [8.083, 6.744, 13.319], [0.294, 8.958, 10.435], [0.215, 10.23, 7.801], [5.086, 8.866, 11.189], [9.564, 5.928, 6.12], [6.921, 0.377, 10.554], [0.152, 10.073, 6.166], [7.109, 2.422, 11.699], [5.328, 4.16, 11.3], [8.408, 1.641, 5.871], [4.251, 2.934, 7.315], [5.741, 6.997, 7.542], [8.741, 0.364, 15.488], [5.97, 5.375, 7.463], [7.142, 5.053, 6.399], [5.998, 6.543, 10.861], [5.689, 0.572, 6.133], [8.088, 7.968, 6.997], [10.138, 7.206, 8.431], [8.126, 1.399, 10.922], [3.474, 6.578, 11.744], [5.476, 5.213, 10.123], [8.391, 1.663, 7.506], [3.008, 2.515, 10.228], [6.766, 9.087, 8.982], [2.854, 0.858, 6.179], [1.548, 0.157, 5.507], [4.211, 0.313, 5.463], [1.759, 1.435, 9.919], [10.621, 7.366, 9.973], [6.792, 7.018, 15.63], [4.007, 5.588, 9.489], [7.622, 8.55, 11.434], [2.448, 4.0, 10.757], [4.683, 4.481, 7.016], [8.719, 7.637, 12.15], [4.933, 7.344, 11.811], [5.459, 7.248, 13.343], [9.019, 2.244, 9.835], [3.076, 2.492, 6.254], [6.29, 3.378, 14.607], [1.463, 6.451, 10.12], [6.43, 4.784, 8.899], [9.516, 6.768, 11.023], [9.149, 4.119, 7.911], [6.688, 6.484, 14.096], [2.651, 0.53, 7.789], [1.224, -0.15, 12.582], [9.586, 7.378, 6.897], [9.504, 0.503, 5.472], [8.792, 3.213, 5.472], [6.974, 1.133, 5.282], [4.166, 1.928, 11.263], [6.045, 9.573, 6.627], [5.488, 2.685, 11.922], [5.433, 1.809, 7.17], [8.686, 4.574, 6.417], [7.731, 2.588, 14.461], [8.916, 2.005, 15.337], [2.774, 5.614, 10.557], [1.196, 0.878, 8.423], [5.771, 3.404, 16.121], [10.424, 8.464, 6.0], [9.707, 5.538, 16.513], [1.948, 9.679, 17.504], [1.834, 1.82, 20.872], [8.565, 7.0, 17.069], [10.725, 0.504, 22.725], [3.354, 5.808, 19.549], [5.411, 7.102, 20.772], [3.918, 7.94, 18.652], [5.952, 4.082, 17.985], [10.749, 3.041, 20.442], [1.836, 0.603, 18.841], [7.244, 8.092, 20.371], [7.225, 4.283, 24.113], [5.487, 0.11, 17.808], [5.476, 8.235, 24.478], [5.392, 1.733, 20.919], [5.476, 6.867, 23.007], [2.66, -0.542, 20.196], [3.721, 3.032, 22.528], [7.225, 5.75, 22.719], [10.728, 3.032, 22.53], [10.724, 4.281, 24.116], [3.723, 0.503, 22.722], [10.435, 3.963, 17.416], [5.472, 2.985, 24.478], [1.978, 8.231, 24.479], [6.957, 8.023, 18.332], [10.724, 5.751, 22.723], [2.198, 4.294, 20.13], [1.977, 2.984, 24.49], [1.974, 0.174, 24.54], [8.975, 0.178, 24.539], [1.716, 6.492, 18.351], [8.971, 5.429, 24.537], [7.232, 3.03, 22.53], [5.476, 0.176, 24.532], [10.152, 4.738, 19.378], [5.475, 1.617, 23.006], [7.232, 8.28, 22.524], [3.706, 2.734, 20.346], [1.974, 6.866, 23.005], [1.974, 5.428, 24.537], [8.976, 6.868, 23.005], [4.154, 8.871, 20.561], [9.013, 1.97, 20.83], [3.38, 1.846, 18.64], [1.309, 4.772, 13.356], [2.107, 6.971, 20.816], [10.725, 9.528, 24.11], [10.679, 6.646, 19.926], [9.759, 7.592, 18.491], [4.746, 8.688, 15.863], [3.727, 5.752, 22.723], [7.227, 9.531, 24.109], [10.727, 8.28, 22.523], [5.932, -0.77, 20.397], [7.197, 1.196, 20.142], [8.885, 6.926, 20.874], [1.974, 1.619, 23.014], [8.977, 1.621, 23.012], [3.724, 9.528, 24.109], [8.98, 2.986, 24.489], [1.981, 1.493, 14.865], [3.061, 9.38, 14.598], [3.724, 4.28, 24.114], [7.228, 0.502, 22.72], [7.151, 5.603, 17.78], [5.477, 5.428, 24.54], [8.978, 8.234, 24.48], [5.466, 7.258, 17.274], [3.724, 8.28, 22.522], [4.441, 5.622, 17.664], [9.517, -0.706, 15.544], [10.46, -0.325, 19.37], [1.625, -0.174, 14.233], [3.541, 8.584, 15.475], [9.22, -0.238, 19.385], [2.338, 8.017, 17.678], [6.889, 2.579, 18.822], [0.695, 6.85, 14.215], [1.245, 3.301, 15.917], [2.829, 7.626, 15.988], [0.544, 2.333, 18.585], [1.003, 5.808, 13.796], [4.791, 4.318, 19.74], [10.389, 2.153, 14.537], [8.545, 9.764, 20.423], [6.009, 0.671, 15.604], [5.74, 0.385, 16.693], [8.49, 0.375, 18.541], [6.486, 4.901, 14.094], [9.315, 0.52, 11.628], [10.729, -0.625, 15.214], [1.07, 2.332, 15.126], [8.99, 8.731, 15.931]]}, "run_times": ["melt and quench of 2 cells with the learned potential PET-MAD, 64 runs (167 atoms): 2,160 to 5,905 s each on 4 vCPUs (AMD EPYC, Intel Xeon).", "r²SCAN relaxation, 125 runs (167 atoms): 148 to 845 s each on 16 vCPUs (AMD EPYC, Intel Xeon).", "HSE06 single point, 4 runs (167 atoms): 375 to 515 s each on 16 vCPUs (AMD EPYC)."]}